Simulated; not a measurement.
{"fragment": "NH2NH", "formula": "H3N2", "covered_by": "acac*, 2 in the cell, or 1.3 a nm²", "abbreviations": {"acac": "acetylacetonate, C5H7O2"}, "face": "Rh(111)", "about": "Part of a network of reactions for the thermal atomic layer deposition of Rh on itself. The slab was cut from the crystal at rev-vdW-DF2's lattice (a = 3.811 Å), and is 6.6 Å thick, with its lowest 50% of atoms held. In rev-vdW-DF2's tests of this slab with Cl, CO and an adatom, a finer k-mesh than the energies' moved an energy of adsorption by up to 0.01 eV (0.6%), a wider cell (where the site was the same) by 0.04 eV (2.1%), and more held layers by 0.06 eV (3.0%), where the percentages are of those energies' mean size. The clean slab has no moment in rev-vdW-DF2, but r²SCAN+rVV10 has a magnetic state that is 3 meV an atom lower, which isn't used.", "method": "Plane-wave PAW DFT in our DFT code. rev-vdW-DF2 made the structures and vibrations, from starts that learned potentials proposed, and r²SCAN+rVV10, optB88-vdW and RPBE are single points on those structures. optB88-vdW is close kin to rev-vdW-DF2, so their agreement shows little. RPBE has no dispersion, so it binds large fragments too weakly, to the slab and to each other. A star marks what is adsorbed. Energies are electronic, with no zero-point energy unless they say so. PET-MAD ran with D3 dispersion. The slab is Rh100, with its lowest 50 atoms held, in a cell of 1.57 nm² by 25 Å, with a dipole correction. Its k-mesh is 2×2 shifted for structures and 3×3 for energies, which are extrapolated from a Gaussian smearing of 0.2 eV. Each energy had a search for lower electronic states. rev-vdW-DF2's also tested for a magnet, and the other methods have spin only where it found one. In a bond or a structure the slab's atoms are marked (s) and the layer's (l), and z is from the slab's highest atom under the layer alone. Atoms count as bonded within 1.22 times the sum of their covalent radii plus 0.1 Å, and hollows of different stacking aren't told apart. Wavenumbers are with the slab held still, so by the reduced mass the stretch of a bond to one of its atoms is too low, by up to about half where that atom is much the lighter. The layer is held still too, so the stretch of a heavy atom's bond to one of its light atoms can be several times too low. The layer's copies are spectators, and whatever the equation names is added to them. Every structure has that same count, which stay whole on the slab but are arranged anew, and its energy is taken against the layer alone, as its own search arranged it, which needn't be the lowest way. What is added can squeeze the spectators into the rest of a small cell, which can cost more than on a wide face at this coverage. Only a metal atom that is added, bare or in a complex, may bond to spectators, and not if one of its ligands is their like. Any other bond to one counts as another species, and so as another step. Whether such a layer would form, or last at a process's temperature, isn't tested here.", "the_layer_alone_in_rev-vdW-DF2": {"copies_by_their_bonds": {"C to 1 Rh (×3); O to 1 Rh; O to 2 Rh": 2}}, "known_errors": ["Against 9 binding energies of H, O and small molecules on Ru, Rh and Ir, derived from measurements, the mean absolute error was 0.33 eV (29% of the mean size) in rev-vdW-DF2, 0.49 (43%) in r²SCAN+rVV10, 0.33 (29%) in optB88-vdW and 0.29 (25%) in RPBE. In rev-vdW-DF2, all of them were too strong. RPBE's error is mostly that of NH₃ and two alkanes, which it binds too weakly or not at all. In rev-vdW-DF2, 7 differences between them of over 0.2 eV (0.61 on average) were 25% off, and 100% had the right sign. So rev-vdW-DF2 missed our pass mark (0.2 eV and 25%, with differences under 50% off and 85% right in sign). Trends between faces are barely tested. No measured case had a halogen, a precursor or a large ligand, or was on Mo or a compound.", "That check is of clean faces. Among spectators only two values were checked, water's binding among O on Ru and CO's barrier to burning among O on Rh (with 0.44 of a layer, against the measured 0.5), and the mean absolute error was 0.18 eV (20% of the mean size) in rev-vdW-DF2, 0.33 (37%) in r²SCAN+rVV10, 0.18 (21%) in optB88-vdW and 0.27 (30%) in RPBE. These are too few for a pass.", "A lower arrangement may exist. A fragment that is no step's reactant has seldom had such a start.", "Of 161 random states and tops on covered faces, a search twice as long from another seed found one lower by over 0.1 eV for 29 (18%), by 1.12 eV at most, and only a higher one for 25. It found one for 1 of the 2 that had none.", "In 14 random cases with no spin in the narrower cells, VASP's r²SCAN+rVV10 gave the saddles' heights over their two ends within 0.008 eV of this program's on average (1.0% of their mean size), and 0.04 eV at worst."], "search": "The learned potential PET-MAD relaxed 73 starts, and then 32 changes to the lowest. Another learned potential relaxed the lowest again. DFT relaxed 4 of the proposed structures.", "reaction": "2 NH3(g) → NH2NH* + 1.5 H2(g)", "its_energy_eV": {"covered": {"rev-vdW-DF2": 0.4, "r²SCAN+rVV10": 0.37, "optB88-vdW": 0.4, "RPBE": 1.46, "range": "1.09 eV, 166% of their mean size (0.03 eV without RPBE)", "signs": "agree"}, "clean": {"rev-vdW-DF2": 0.45, "r²SCAN+rVV10": 0.42, "optB88-vdW": 0.47, "RPBE": 1.5}}, "rise_from_the_clean_face_eV": {"rev-vdW-DF2": -0.05, "r²SCAN+rVV10": -0.05, "optB88-vdW": -0.08, "RPBE": -0.04, "range": "0.04 eV, of values near zero (0.03 eV without RPBE)", "signs": "agree"}, "in_rev-vdW-DF2": {"bonded": "N to 2 Rh; N to 1 Rh", "bonded_on_the_clean_face": "N to 2 Rh; N to 1 Rh", "bonds_to_the_slab_Å": {"N1–Rh(s)": [2.07, 2.08], "N3–Rh(s)": [2.12]}, "own_bonds_Å": {"N1–H2": 1.03, "N1–N3": 1.45, "N3–H4": 1.04, "N3–H5": 1.03}, "bader_charge_e": -0.11, "bader_charges_e": {"N1": -0.64, "H2": 0.37, "N3": -0.67, "H4": 0.43, "H5": 0.38}, "work_function_eV": {"the_layer_alone": 4.63, "with_it": 4.16}, "wavenumbers_cm-1": "212 231 353 392 475 638 703 895 1050 1218 1269 1552 3193 3316 3350", "to_the_nearest_spectators_Å": ["H4–O(l) 2.04", "H5–O(l) 3.72"], "structure_Å": "N1 0.00 0.00 1.45; H2 -0.55 -0.30 2.27; N3 1.16 0.77 1.83; H4 0.89 1.68 2.25; H5 1.80 0.23 2.43; Rh(s) 0.45 -1.32 -0.10; Rh(s) -0.91 0.97 -0.14; Rh(s) 1.86 1.03 -0.16; O(l) 0.32 3.60 1.90; O(l) 5.41 0.13 1.55"}, "notes": ["Some of the clean face's values are from a cell of another width."], "run_times": ["a search for a fragment's layers with the learned potential PET-MAD (226 atoms): 5,466 s on 16 vCPUs (AMD EPYC).", "anneals by molecular dynamics, and relaxations with a learned potential, and not DFT (128 atoms): 128 s on one shared H100.", "relaxations with a learned potential, and not DFT, 2 runs (128 to 133 atoms): 2 s each on one shared H100.", "rev-vdW-DF2 relaxation of a slab in our DFT code, 8 runs (128 to 133 atoms): 175 to 414 s each on 16 vCPUs (AMD EPYC, Intel Xeon).", "rev-vdW-DF2 single point on a slab in our DFT code, with a search for lower electronic states, 4 runs (128 to 133 atoms): 55 to 2,243 s each on 16 vCPUs (AMD EPYC, Intel Xeon).", "a search for a fragment's poses with the learned potential PET-MAD (105 atoms): 168 s on 16 vCPUs (AMD EPYC).", "a search for a fragment's poses among spectators with the learned potential PET-MAD (133 atoms): 967 s on 16 vCPUs (Intel Xeon).", "r²SCAN+rVV10 single point on a slab in our DFT code, with a search for lower electronic states, 2 runs (128 to 133 atoms): 434 to 732 s each on 16 vCPUs (AMD EPYC).", "optB88-vdW single point on a slab in our DFT code, with a search for lower electronic states, 2 runs (128 to 133 atoms): 114 to 326 s each on 16 vCPUs (AMD EPYC, Intel Xeon).", "RPBE single point on a slab in our DFT code, with a search for lower electronic states, 2 runs (128 to 133 atoms): 73 to 96 s each on 16 vCPUs (AMD EPYC).", "rev-vdW-DF2 force constants of an adsorbate by finite differences in our DFT code (133 atoms): 1,246 s on 16 vCPUs (AMD EPYC)."]}